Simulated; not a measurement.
{"formula": "YRu2BC", "space_group": "Cmcm", "property": "plasma frequency and Fermi velocity", "method": {"name": "r²SCAN", "program": "The DFT code and BoltzTraP2 26.3.1", "known_error": "In our tests on 28 metals, its plasma frequencies missed the measured ones by 13% in the median and were mostly too high, most of all in the magnets Fe and FeSn, at 1.7 and 2.6 times the measured."}, "notes": ["BoltzTraP2 interpolated the bands from 672 irreducible k-points. The sums over the Fermi surface are at 300 K, without spin–orbit coupling. The plasma frequency is Drude's, unscreened. All electrons are taken to have one mean free path λ, which isn't calculated. Correlations that make electrons heavier are left out."], "values": {"plasma_frequency_eV": 3.78, "rms_fermi_velocity_1e5_m_per_s": 3.15, "resistivity_times_mean_free_path_1e-16_ohm_m2": 12.1, "lowest_plasma_frequency_eV": 2.81, "highest_plasma_frequency_eV": 4.2, "resistivity_times_mean_free_path_along_best_axis_1e-16_ohm_m2": 9.45, "resistivity_times_mean_free_path_along_worst_axis_1e-16_ohm_m2": 20.5}, "structure": {"cell": {"a": 3.562, "b": 10.712, "c": 6.967}, "sites": [["Y", "4c", 0, 0.4508, 0.25], ["Ru", "8f", 0, 0.1708, 0.0649], ["B", "4c", 0, 0.7242, 0.25], ["C", "4a", 0, 0, 0]], "relaxed_in": "r²SCAN", "starting_structure": "a calculated one, made by putting other elements into a structure from the Materials Project or the Crystallography Open Database and relaxing it with the learned potential PET-OMat"}, "ground_state": {"method": "r²SCAN", "program": "dft", "energy_above_hull_meV_per_atom": 48, "magnetic_order": "none"}, "notes_on_the_results": {"notes": ["The plasma frequency is 4.20 eV along a, 4.16 along c and 2.81 along b, with a root mean square of 3.78. On their own k-mesh, these sums have 0.73 states per eV and atom at the Fermi level.", "The resistivity times λ is 9.45 × 10⁻¹⁶ Ω m² along a, 10.7 along c and 20.5 along b, with a harmonic mean of 12.1."]}, "run_times": {"this_property": ["r²SCAN single point with band energies (10 atoms, 324 k-points, bands at 102 k-points): 14 s on 4 vCPUs (AMD EPYC).", "r²SCAN single point with band energies, 4 runs (10 atoms, 324 k-points): from 8 s (bands at 268 k-points) to 13 s (bands at 320 k-points) on 16 vCPUs (AMD EPYC), summing to 44 s.", "BoltzTraP2, band interpolation and Boltzmann transport, 3 runs (10 atoms, 5 bands): from 3 s (102 irreducible k-points) to 4 s (672 irreducible k-points) on 4 vCPUs (AMD EPYC), summing to 10 s.", "Together these used 13 vCPU-minutes."]}}